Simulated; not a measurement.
{"formula": "Nb2Mn21C6", "space_group": "Fm-3m", "property": "plasma frequency and Fermi velocity", "method": {"name": "r²SCAN", "program": "The DFT code and BoltzTraP2 26.3.1", "known_error": "In our tests on 28 metals, its plasma frequencies missed the measured ones by 13% in the median and were mostly too high, most of all in the magnets Fe and FeSn, at 1.7 and 2.6 times the measured."}, "notes": ["BoltzTraP2 interpolated the bands from 1963 irreducible k-points. The sums over the Fermi surface are at 300 K, without spin–orbit coupling, averaged over magnetic domains. The plasma frequency is Drude's, unscreened. All electrons are taken to have one mean free path λ, which isn't calculated. Correlations that make electrons heavier are left out.", "These are the figures of the magnetic order that is given, and can change much with that order.", "The remaining notes are on the crystal's structure and ground state.", "A non-collinear magnetic order, of which none was calculated, may be lower.", "r²SCAN can give a metal moments that are too large, or that the real one lacks, and can choose the wrong order.", "r²SCAN's large moments on Mn made several metals' volumes over 5% too large in our tests."], "caution": "The crystal's structure or ground state is in some doubt; see the notes after the results.", "values": {"plasma_frequency_eV": 1.27, "rms_fermi_velocity_1e5_m_per_s": 1.07, "resistivity_times_mean_free_path_1e-16_ohm_m2": 36.0, "spin_polarisation_of_current_percent": 7}, "structure": {"cell": {"a": 10.806}, "sites": [["Nb", "8c", 0.25, 0.25, 0.25], ["Mn", "4a", 0, 0, 0], ["Mn", "32f", 0.3858, 0.3858, 0.3858], ["Mn", "48h", 0, 0.1702, 0.1702], ["C", "24e", 0.282, 0, 0]], "relaxed_in": "r²SCAN", "starting_structure": "a calculated one from the Alexandria database"}, "ground_state": {"method": "r²SCAN", "program": "dft", "energy_above_hull_meV_per_atom": 148, "magnetic_order": "ferrimagnetic", "kind_of_order_is_decided_in_this_method": false}, "notes_on_the_results": {"notes": ["The mean plasma frequency is 0.93 eV for the majority spin and 0.87 eV for the minority spin, which add in squares. In these sums the two spins have 0.36 and 0.23 states per eV and atom, with root-mean-square velocities of 1.00 and 1.16 × 10⁵ m/s. With one relaxation time, the current's spin polarisation is 7%, in favour of the majority spin.", "The remaining notes are on the crystal's structure and ground state.", "The magnetic order is undecided, since the lowest states are too close to rank with confidence.", "In its magnetic order, a distortion strains the crystal by up to 0.9% and shifts atoms by up to 0.08 Å, which is averaged out in the structure that is given."]}, "run_times": {"this_property": ["r²SCAN single point with band energies, 23 runs (29 atoms, 432 k-points, spin-polarised): from 1.9 min (bands at 46 k-points) to 7.5 min (bands at 243 k-points) on 16 vCPUs, summing to 2.0 h.", "BoltzTraP2, band interpolation and Boltzmann transport, 5 runs (29 atoms, 24 bands): from 7 s (125 irreducible k-points) to 40 s (1,963 irreducible k-points) on 4 vCPUs (AMD EPYC), summing to 77 s.", "Together these used 32 vCPU-hours."]}}